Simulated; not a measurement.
{"formula": "CoCuGa2", "space_group": "P4/mmm", "property": "optical response and colour of a metal", "method": {"name": "r²SCAN", "program": "dft", "known_error": "In our tests on 21 metals, its reflectance near 633 nm missed the measured one by 4 percentage points in the median, but by 19 to 28 in copper, TiN and AuAl₂, and in an earlier test by 38 in VN."}, "notes": ["The spectrum is that of independent particles, without local fields or spin–orbit coupling. The free electrons' damping isn't calculated, but taken as 0.1 eV. The transitions between bands are smeared by 0.1 eV, and their lifetimes, which would smooth peaks and dips, are left out.", "A reflectance is a flat surface's at normal incidence, and the colour is that of its mirror reflection in daylight. They and ε are means over polarisations. The film is free-standing and has that mean ε, and the sunlight is AM1.5G. The sphere is far smaller than the wavelength, and a value for a range is a mean over photon energy.", "r²SCAN puts the filled d bands of Cu too high, so any transitions from them begin too low, in a true metal by some tenths of an eV. These are the figures of the magnetic order that is given, and can change much with that order. The plasma energy and colour can be far off if the moments are false.", "The lowest plasmon is taken as the first energy at which ε₁ rises through zero with an ε₂ under 2, or under 5 if that zero is sharp. The strongest peak of energy loss can lie far higher. Over 8 eV ε₁ often grazes zero, so the plasmon can be many eV wide, and another zero could have counted. Its energy hasn't been tested against measurement.", "The remaining notes are on the crystal's structure and ground state.", "r²SCAN puts the magnetic metals Cr, Fe and Co too low in energy beside many of their compounds, so one that has been made can seem unstable, most of all where that element is among its competing phases.", "r²SCAN can give a metal moments that are too large, or that the real one lacks, and can choose the wrong order."], "values": {"unscreened_plasma_energy_of_free_electrons_eV": 5.44, "least_unscreened_plasma_energy_over_polarisations_eV": 3.42, "polarisation_of_plasmon_and_onset": "across c", "lowest_plasmon_eV": 16.37, "interband_onset_eV": null, "reflectance_percent": {"450 nm": 48, "550 nm": 52, "633 nm": 50, "650 nm": 50}, "permittivity_at_633_nm": {"ε1": 1.6, "ε2": 17}, "interband_ε2": {"0.5 eV": 52, "0.75 eV": 26, "1 eV": 25, "1.25 eV": 28, "1.5 eV": 22, "2 eV": 18, "3 eV": 13, "5 eV": 12}, "colour_CIELAB": {"L*": 77, "a*": -2, "b*": 4, "C*": 4}, "sunlight_absorbed_by_an_opaque_piece_percent": 41, "daylight_through_a_10_nm_film_percent": 25, "width_of_hyperbolic_range_eV": 0.0, "absorption_of_a_small_sphere_in_water_um2_per_um3": {"400 to 700 nm": 16, "700 to 1350 nm": 5.9}, "mean_interband_ε2_from_800_to_2500_nm": 28}, "structure": {"cell": {"a": 2.962, "c": 5.676}, "sites": [["Co", "1a", 0, 0, 0], ["Cu", "1b", 0, 0, 0.5], ["Ga", "2h", 0.5, 0.5, 0.2366]], "relaxed_in": "r²SCAN", "starting_structure": "a calculated one from the Alexandria database"}, "ground_state": {"method": "r²SCAN", "program": "dft", "energy_above_hull_meV_per_atom": 78, "magnetic_order": "antiferromagnetic"}, "notes_on_the_results": {"notes": ["The free electrons' plasma energy is 5.44 eV (6.2 across c and 3.4 along c). The plasmon is given for light polarised across c, where the crystal conducts best. That polarisation's ε₁ first rises through zero at 1.93 eV, but with an ε₂ of 17 that is too damped to count as a plasmon. The lowest zero that is sharp, or has little loss, is the plasmon at 16.37 eV.", "For light polarised across c, the ε₂ of the transitions between bands is already over 1 at 0.3 eV, the lowest energy that is looked at, so no onset is given. A clear window, in which it stays under 1 just above the plasmon, is looked for only where the plasmon lies under 5 eV.", "The absorption of a small sphere of it in water has no strong, clear peak between 0.5 and 5 eV, but rises to 42 μm² per μm³ by 5 eV. The sphere's plasmon needs ε₁ near −3.5 and a small ε₂.", "From 4.50 eV to 5.24 eV, ε₁ is negative for one polarisation and positive for another, and that is the widest of several such stretches. But to count as hyperbolic it has to be larger in size than ε₂ in both, and no such range is 0.05 eV wide. Within that stretch it comes nearest at 5.00 eV, where ε is −2.8 + 12i across c and 3.2 + 13i along c."]}, "run_times": {"this_property": ["r²SCAN single point with independent-particle optics (8 atoms, 2,048 k-points, 1,024-point k-mesh for the optics, 106 bands, k·p interpolation between the k-points, spin-polarised): 67 s on 16 vCPUs (AMD EPYC)."]}}